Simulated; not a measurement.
{"property": "XPS core-level shifts at a defect", "host": "monoclinic HfO₂", "formula": "HfO2", "space_group": "P2_1/c", "defect": "Zr on a site of Hf next to an interstitial O", "symbol": "Zr_Hf–O_i(0)", "charge": 0, "series": ["Core-level shifts of Zr in monoclinic HfO₂", "Core-level shifts of the host's atoms around a guest on a site of Hf next to an interstitial O in monoclinic HfO₂"], "method": "Every value is calculated by DFT, and not measured, in the plane-wave PAW program VASP 6.6.1. The cell has 144 sites, on a lattice from r²SCAN in our DFT code, with one mean-value k-point, a cutoff of 410 eV and the PAW files Hf_sv_GW, O and Zr_sv. The start is the lowest state of this charge in an earlier search of many sites, shapes and spins, in r²SCAN and HSE06. Its relaxation is in the meta-GGA r²SCAN, as a closed shell. That state's bonds, charges and core levels are used to choose at most three atoms, within 5.5 Å of the defect. On that structure, r²SCAN, the screened hybrid HSE06 and the GGA PBEsol give each one's binding energy as the difference of two total energies (ΔSCF), without and with a whole core hole. Its electron leaves the cell, the valence electrons relax, and the atoms and the other core electrons are held. The hole has no spin, and there is no spin–orbit coupling. Such an energy holds a constant of the PAW file, so only its shift is given, from a reference in the same supercell. Our own code aligns each cell with the perfect one by its far atoms' core levels, and takes out the potential of a charged defect's images, as Kumagai and Oba's point charges (Phys. Rev. B 89, 195205) in the crystal's calculated static permittivity. Bader charges are from critic2, with the smooth valence density summed in the whole density's basins, so they can differ from all-electron ones. The warm-ups start from neutral atoms' density, which in a charged cell draws a harmless warning from VASP's mixer (BRMIX).", "definitions": "A positive shift is to a higher binding energy. It's that between two peaks of one sample, with one Fermi level, in the limit of few defects. A defect that moves the Fermi level also moves all the peaks together, which isn't counted. A charged defect's own potential is counted, with no screening by free carriers or by a nearby defect of the other sign. The initial-state part is from the Kohn–Sham core level in the ground state, and the screening part is the rest, which is negative where the electrons screen the hole better than at the reference. The final state is the one that an SCF with a closed shell reached, and there are no satellites, widths or intensities. Few atoms lie beside a dilute defect, so a shift doesn't show that its peak could be seen. A small v is a vacancy.", "lab_check": "This method missed its lab check, whose mark was a mean miss of 25%. On 36 shifts of a host's atom with one or two known bonds changed, r²SCAN's mean miss was 0.63 eV, or 56% of the measured shifts' mean size (59% in HSE06 and 52% in PBEsol). Of the 34 that were measured at 0.3 eV or more, it gave 33 the right sign and 1 almost no shift, but it gave the smaller shift of Si–H in silicon the wrong sign. All are lines of O, C, Si, Ge or As, so no metal's line was checked, and none was measured at a lone defect in a bulk crystal. They are of the same bond at a surface, at an interface or in a film, where its strain, screening and charge differ. Our shift was too large in 13 of the 14 where our defect was charged (mostly O–H), and too small in 15 of the 22 where it was neutral. On 6 shifts between two forms of a guest, mostly in heavily doped or implanted samples, r²SCAN's mean miss was 2.55 eV (89%), with every sign right. Most of that miss is from two shifts in SiO₂ between forms of opposite charge, which it made about 2.5 times too large.", "known_error": "In our tests in r²SCAN, a cell about twice as large moved 35 shifts at 16 charged defects by a mean 0.02 eV (1.5% of their mean size) and at most 0.08, and 12 shifts at 6 neutral ones by a mean 0.04 eV (6%) and at most 0.15, at a deep defect in silicon. A cutoff of 600 eV with harder PAW files for the light elements moved 20 shifts by a mean 0.01 eV (0.7%). Like atoms' core levels in the perfect cells differ by up to 0.04 eV, and mostly by under 0.01, so a shift of under 0.1 eV means little. Searching 61 defects again, with three times the random moves, found a lower state at 7 of their 183 stable charges (4%).", "notes": ["In our tests on a few gas molecules, this PAW file for Hf, with its frozen core, made Hf 4f shifts from the HfO₂ molecule's line about 0.3 eV (19%) larger than all-electron ΔSCF's in PySCF."], "lines": [{"line": "Zr 3d", "atom": "Zr2", "which": "the defect's own Zr", "neighbours_in_r²SCAN": "8 O at 2.08 to 2.31 Å", "Bader_charge_in_r²SCAN_e": 2.66, "against": "the line of Zr_Hf(0) in the same crystal", "shift_eV": {"r²SCAN": 0.25, "HSE06": 0.25, "PBEsol": 0.21}, "agreement_between_methods": "The three methods agree on the sign. They span 0.04 eV, or 17% of their mean size.", "parts_in_r²SCAN_eV": {"initial_state": 0.29, "screening": -0.04}, "alignment_and_images_included_in_r²SCAN_eV": 0.05, "reference_sites_in_r²SCAN": [{"neighbours": "7 O at 2.05 to 2.26 Å", "Bader_charge_e": 2.66}]}, {"line": "O 1s", "atom": "O1", "which": "part of the defect itself, on no site of O's own or sharing one", "neighbours_in_r²SCAN": "1 O at 1.49 Å, 1 Zr at 2.19 Å and 2 Hf at 2.27 to 2.43 Å", "Bader_charge_in_r²SCAN_e": -0.71, "against": "the mean line of O's sites in the perfect crystal", "shift_eV": {"r²SCAN": 2.18, "HSE06": 2.32, "PBEsol": 2.1}, "agreement_between_methods": "The three methods agree on the sign. They span 0.22 eV, or 10% of their mean size.", "parts_in_r²SCAN_eV": {"initial_state": 2.27, "screening": -0.09}, "alignment_and_images_included_in_r²SCAN_eV": 0.07, "reference_sites_in_r²SCAN": [{"share": 0.5, "neighbours": "4 Hf at 2.14 to 2.25 Å", "Bader_charge_e": -1.35, "shift_from_the_mean_eV": 0.24}, {"share": 0.5, "neighbours": "3 Hf at 2.04 to 2.14 Å", "Bader_charge_e": -1.29, "shift_from_the_mean_eV": -0.24}]}, {"line": "Hf 4f", "atom": "Hf11", "which": "the Hf whose bonds the defect changes most, or one of several such, which is on or near a site of its own, 2.4 Å from the nearest part of the defect", "neighbours_in_r²SCAN": "8 O at 2.05 to 2.43 Å", "Bader_charge_in_r²SCAN_e": 2.65, "against": "the line of Hf in the perfect crystal", "shift_eV": {"r²SCAN": 0.23, "HSE06": 0.26, "PBEsol": 0.2}, "agreement_between_methods": "The three methods agree on the sign. They span 0.06 eV, or 26% of their mean size.", "parts_in_r²SCAN_eV": {"initial_state": 0.27, "screening": -0.04}, "alignment_and_images_included_in_r²SCAN_eV": 0.07, "reference_sites_in_r²SCAN": [{"neighbours": "7 O at 2.04 to 2.25 Å", "Bader_charge_e": 2.65}]}], "structure_in_r²SCAN": {"shape": "One Zr lies on a 7-fold site of Hf, with 8 O at 2.08 to 2.31 Å. One O lies 0.79 Å from a 3-fold site of O, with 1 O at 1.49 Å, 1 Zr at 2.19 Å and 2 Hf at 2.27 to 2.43 Å. Those two atoms are 2.19 Å apart. The site of O that holds O and O is of kind 2 of 2, which has 3 Hf at 2.04 to 2.14 Å in the perfect crystal.", "largest_force_eV_per_Å": 0.02, "triplet_above_the_closed_shell_at_this_structure_and_k_point_eV": 3.74, "nearest_and_most_shifted_atoms": {"columns": "atom, x, y and z (Å from the defect's middle), Bader charge (e), and initial-state shift (eV; Hf 4f, O 1s and Zr 3d) from its own site in the perfect crystal, or for one of the defect's own atoms from its reference", "rows": ["O1 -1.051 0.296 0.090 -0.71 +2.27", "Zr2 1.051 -0.296 -0.090 +2.66 +0.29", "O3 -0.390 1.347 -0.728 -0.71 +2.65", "O4 -0.043 -1.937 0.565 -1.28 -0.08", "O5 0.266 -0.916 -1.975 -1.29 +0.12", "O6 1.667 1.217 1.295 -1.36 +0.08", "O7 2.607 -1.398 -1.092 -1.35 +0.07", "O8 2.194 -1.313 1.526 -1.35 +0.08", "Hf9 -1.899 2.383 0.397 +2.65 +0.20", "O10 2.175 1.283 -1.342 -1.34 -0.06", "Hf11 -1.440 0.164 -2.307 +2.65 +0.27", "O12 -2.962 1.278 -1.302 -1.35 +0.08", "O13 -2.537 -1.448 -1.123 -1.35 -0.08", "O14 -1.145 1.746 2.284 -1.29 -0.02", "O15 -2.917 -1.307 1.506 -1.35 +0.02", "O16 -3.460 1.216 1.322 -1.35 -0.02", "O17 -0.192 3.512 0.697 -1.28 -0.09", "O18 -0.198 1.594 -3.128 -1.27 -0.10", "O19 -2.951 3.875 1.530 -1.35 +0.14"]}, "references": {"Zr_Hf(0)": "One Zr lies on a 7-fold site of Hf, with 7 O at 2.05 to 2.26 Å."}, "primitive_cell_Å": ["5.1136 0.0000 -0.0068", "0.0000 5.1816 0.0000", "-0.8647 0.0000 5.2237"], "supercell_matrix": [[-1, 2, -1], [1, 2, 1], [2, -1, -1]], "nearest_image_Å": 12.4}, "run_times": ["r²SCAN relaxation in VASP, with core levels and a triplet's single point, 2 runs (144 to 145 atoms): 491 to 1,030 s each on 16 vCPUs (AMD EPYC, Intel Xeon).", "r²SCAN relaxation of the perfect cell in VASP, with core levels and Bader charges (144 atoms): 341 s on 16 vCPUs (AMD EPYC).", "r²SCAN single point in VASP, and its Bader charges in critic2, 3 runs (144 to 145 atoms): 203 to 280 s each on 16 vCPUs (AMD EPYC, Intel Xeon).", "r²SCAN single points without a core hole and with each, in VASP, from a semilocal warm-up, 4 runs (144 to 145 atoms): 433 to 915 s each on 16 vCPUs (AMD EPYC, Intel Xeon).", "HSE06 single point without a core hole, in VASP, from a semilocal warm-up, 3 runs (144 to 145 atoms): 1,096 to 2,329 s each on 16 vCPUs (AMD EPYC, Intel Xeon).", "HSE06 single point with a core hole, in VASP, from a semilocal warm-up, 7 runs (144 to 145 atoms): 1,254 to 1,974 s each on 16 vCPUs (AMD EPYC, Intel Xeon).", "PBEsol single points without a core hole and with each, in VASP, from a semilocal warm-up, 4 runs (144 to 145 atoms): 370 to 674 s each on 16 vCPUs (AMD EPYC).", "PBEsol single point without a core hole, in VASP, from a semilocal warm-up (144 atoms): 222 s on 16 vCPUs (AMD EPYC)."]}